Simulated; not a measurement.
{"formula": "RbNaCa2Nb4O13", "space_group": "P4/mmm", "property": "Bader charges", "method": {"name": "r²SCAN, with Bader's analysis of the density", "program": "our DFT code", "known_error": "In our tests on over 100 crystals, our DFT code's and VASP's mean charges of an element differed by 0.01 e in the median, and by about 0.3 e at most, in perchlorates, where our DFT code's match a calculation with all the electrons."}, "notes": ["Sites are numbered by element in the order of the structure's list, and are given only where an element's atoms differ by 0.05 e or more.", "A Bader charge is not an oxidation state: in a salt it's usually smaller, and in an alloy it also counts how the atoms share the space.", "Our own script averages the atoms' charges, and gives any maximum of the density on a bond between two like atoms of a non-metal or metalloid to those atoms.", "The remaining notes are on the crystal's structure and ground state.", "The gap in r²SCAN is typically 20 to 30% too narrow, by our tests."], "structure": {"cell": {"a": 3.921, "c": 18.962}, "sites": [["Rb", "1a", 0, 0, 0], ["Na", "1b", 0, 0, 0.5], ["Ca", "2g", 0, 0, 0.2787], ["Nb", "2h", 0.5, 0.5, 0.1728], ["Nb", "2h", 0.5, 0.5, 0.3945], ["O", "1d", 0.5, 0.5, 0.5], ["O", "2h", 0.5, 0.5, 0.0796], ["O", "2h", 0.5, 0.5, 0.2933], ["O", "4i", 0, 0.5, 0.1953], ["O", "4i", 0, 0.5, 0.3937]], "relaxed_in": "r²SCAN", "starting_structure": "a calculated one from the Materials Project"}, "values": {"mean_charges_e": {"Rb": 0.9, "Na": 0.91, "Ca": 1.66, "Nb": 2.87, "O": -1.28}, "charges_of_unlike_sites_e": {"Nb1": 2.84, "Nb2": 2.91, "O1": -1.31, "O2": -1.11, "O3": -1.33, "O4": -1.3, "O5": -1.3}, "mean_basin_volumes_Å3": {"Rb": 28.3, "Na": 8.9, "Ca": 12.4, "Nb": 9.0, "O": 14.9}}, "ground_state": {"method": "r²SCAN", "program": "our DFT code", "energy_above_hull_meV_per_atom": 41, "magnetic_order": "none"}, "run_times": {"this_property": ["Our DFT code, r²SCAN single point with Bader charges (21 atoms, 128 k-points): 39 s on 4 vCPUs (Intel Xeon)."]}}